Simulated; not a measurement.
{"series": "the reactions of one O vacancy (at O122, a vacancy of O) in a stack of amorphous SiO₂ on rutile SnO₂(101), by the reagent", "what_changes": "the reagent", "about": "These values are gathered from the members' own records, and the series may have further members that aren't given here. A pair of members is compared in the methods that have both. The methods disagree on it if two put it in opposite orders, each by more than any stated margin, and it's otherwise too close to tell if one is within that margin. Signs are counted likewise. A percentage is null where the mean size is within the margin. Agreement between methods doesn't show that they're right.", "quantities": [{"quantity": "the barrier from the start, in eV", "methods_and_checks": [{"for": ["H that leaves"], "about": "Plane-wave PAW DFT, with waves that fade out about a cutoff of 510 eV and end at 561, the one k-point (¼, ¼, ¼) and 0.01 eV of Gaussian smearing. A learned potential proposed each route, and r²SCAN and HSE06 each relaxed its ends and its elastic band, unless a member's note says otherwise. The other hybrids are single points on HSE06's path, and the other functionals on r²SCAN's. Each member has its own lowest route, so the partner atoms can differ, as well as what the series changes. A route has a start and an end. Each is this route's own local minimum, with the reactants or the products side by side, and their lowest form can lie well under it. Against 10 measured activation energies of H₂'s reaction with dangling bonds and of the H's loss, with zero-point terms, HSE06 was 0.35 eV off on average (16% of their size). That missed our marks, but beat predicting no change between like cases. The others' mean misses were: HISS 0.36 eV (17%), r²SCAN 0.39 eV (18%). At the Si and Ge of a channel, its barriers counted from H₂ in the gas were on average 0.33 eV too low (21%), and its energies to free an H atom 0.48 eV too high (18%). Some of the measured barriers count from H₂ dissolved in the oxide, which could move that first error by 0.1 eV (6%) either way. Those are all in Si, SiGe, SiC or SiO₂, and no other material's, passivant's or step's energy was checked. On amorphous SiO₂ on rutile SnO₂(101): In HSE06 the clean stack has filled states on O up to 0.5 eV over the crystal's valence edge, which can take a hole from a defect."}, {"for": ["H₂"], "about": "Plane-wave PAW DFT, with waves that fade out about a cutoff of 510 eV and end at 561, the one k-point (¼, ¼, ¼) and 0.01 eV of Gaussian smearing. A learned potential proposed each route, and r²SCAN and HSE06 each relaxed its ends and its elastic band, unless a member's note says otherwise. The other hybrids are single points on HSE06's path, and the other functionals on r²SCAN's. Each member has its own lowest route, so the partner atoms can differ, as well as what the series changes. A route has a start and an end. Each is this route's own local minimum, with the reactants or the products side by side, and their lowest form can lie well under it. A site alone was relaxed once from the clean stack's structure, with no search for lower forms. Against 10 measured activation energies of H₂'s reaction with dangling bonds and of the H's loss, with zero-point terms, HSE06 was 0.35 eV off on average (16% of their size). That missed our marks, but beat predicting no change between like cases. The others' mean misses were: HISS 0.36 eV (17%), r²SCAN 0.39 eV (18%). At the Si and Ge of a channel, its barriers counted from H₂ in the gas were on average 0.33 eV too low (21%), and its energies to free an H atom 0.48 eV too high (18%). Some of the measured barriers count from H₂ dissolved in the oxide, which could move that first error by 0.1 eV (6%) either way. Those are all in Si, SiGe, SiC or SiO₂, and no other material's, passivant's or step's energy was checked. On amorphous SiO₂ on rutile SnO₂(101): In HSE06 the clean stack has filled states on O up to 0.5 eV over the crystal's valence edge, which can take a hole from a defect."}], "members": [{"member": "H that leaves", "note": "The step is H in the O vacancy → the vacancy + H on a nearby anion, in a cell of charge +1. The two paths differ in whether Sn42–H271 changes, so some of the functionals' spread may come from that."}, {"member": "H₂", "note": "The step is the O vacancy + H₂ → 2 H on its cations. In HSE06 and r²SCAN the start's H₂ is stretched, so it is bound to the site and not free. The two paths differ in whether Sn33–H272 changes, so some of the functionals' spread may come from that.", "HSE06": 0.16, "HISS": 0.13, "r²SCAN": 0.12, "r²SCAN+rVV10": 0.13, "RPBE": 0.23}]}, {"quantity": "the reverse barrier, in eV", "methods_and_checks": [{"for": ["H that leaves"], "about": "Plane-wave PAW DFT, with waves that fade out about a cutoff of 510 eV and end at 561, the one k-point (¼, ¼, ¼) and 0.01 eV of Gaussian smearing. A learned potential proposed each route, and r²SCAN and HSE06 each relaxed its ends and its elastic band, unless a member's note says otherwise. The other hybrids are single points on HSE06's path, and the other functionals on r²SCAN's. Each member has its own lowest route, so the partner atoms can differ, as well as what the series changes. A route has a start and an end. Each is this route's own local minimum, with the reactants or the products side by side, and their lowest form can lie well under it. Against 10 measured activation energies of H₂'s reaction with dangling bonds and of the H's loss, with zero-point terms, HSE06 was 0.35 eV off on average (16% of their size). That missed our marks, but beat predicting no change between like cases. The others' mean misses were: HISS 0.36 eV (17%), r²SCAN 0.39 eV (18%). At the Si and Ge of a channel, its barriers counted from H₂ in the gas were on average 0.33 eV too low (21%), and its energies to free an H atom 0.48 eV too high (18%). Some of the measured barriers count from H₂ dissolved in the oxide, which could move that first error by 0.1 eV (6%) either way. Those are all in Si, SiGe, SiC or SiO₂, and no other material's, passivant's or step's energy was checked. On amorphous SiO₂ on rutile SnO₂(101): In HSE06 the clean stack has filled states on O up to 0.5 eV over the crystal's valence edge, which can take a hole from a defect."}, {"for": ["H₂"], "about": "Plane-wave PAW DFT, with waves that fade out about a cutoff of 510 eV and end at 561, the one k-point (¼, ¼, ¼) and 0.01 eV of Gaussian smearing. A learned potential proposed each route, and r²SCAN and HSE06 each relaxed its ends and its elastic band, unless a member's note says otherwise. The other hybrids are single points on HSE06's path, and the other functionals on r²SCAN's. Each member has its own lowest route, so the partner atoms can differ, as well as what the series changes. A route has a start and an end. Each is this route's own local minimum, with the reactants or the products side by side, and their lowest form can lie well under it. A site alone was relaxed once from the clean stack's structure, with no search for lower forms. Against 10 measured activation energies of H₂'s reaction with dangling bonds and of the H's loss, with zero-point terms, HSE06 was 0.35 eV off on average (16% of their size). That missed our marks, but beat predicting no change between like cases. The others' mean misses were: HISS 0.36 eV (17%), r²SCAN 0.39 eV (18%). At the Si and Ge of a channel, its barriers counted from H₂ in the gas were on average 0.33 eV too low (21%), and its energies to free an H atom 0.48 eV too high (18%). Some of the measured barriers count from H₂ dissolved in the oxide, which could move that first error by 0.1 eV (6%) either way. Those are all in Si, SiGe, SiC or SiO₂, and no other material's, passivant's or step's energy was checked. On amorphous SiO₂ on rutile SnO₂(101): In HSE06 the clean stack has filled states on O up to 0.5 eV over the crystal's valence edge, which can take a hole from a defect."}], "members": [{"member": "H that leaves", "note": "The step is H in the O vacancy → the vacancy + H on a nearby anion, in a cell of charge +1. The two paths differ in whether Sn42–H271 changes, so some of the functionals' spread may come from that.", "HSE06": 2.35, "HISS": 2.52, "r²SCAN": 2.19}, {"member": "H₂", "note": "The step is the O vacancy + H₂ → 2 H on its cations. In HSE06 and r²SCAN the start's H₂ is stretched, so it is bound to the site and not free. The two paths differ in whether Sn33–H272 changes, so some of the functionals' spread may come from that.", "HSE06": 1.52, "HISS": 1.73, "r²SCAN": 1.49, "r²SCAN+rVV10": 1.49, "RPBE": 1.24}], "agreement": {"margin": 0.05, "all methods": {"on_each_member's_sign": {"agree": 2, "disagree": 0}, "on_each_pair's_order": {"agree": 1, "disagree": 0}}, "HISS against HSE06": {"on_each_member's_sign": {"agree": 2, "disagree": 0}, "on_each_pair's_order": {"agree": 1, "disagree": 0}, "mean_difference": 0.19, "mean_absolute_difference_as_percent_of_the_mean_size": 9.8, "mean_absolute_difference_in_changes_between_members_as_percent_of_their_mean_size": 4.8}, "r²SCAN against HSE06": {"on_each_member's_sign": {"agree": 2, "disagree": 0}, "on_each_pair's_order": {"agree": 1, "disagree": 0}, "mean_difference": -0.095, "mean_absolute_difference_as_percent_of_the_mean_size": 4.9, "mean_absolute_difference_in_changes_between_members_as_percent_of_their_mean_size": 15.7}}}, {"quantity": "the reaction energy, in eV", "methods_and_checks": [{"for": ["H that leaves"], "about": "Plane-wave PAW DFT, with waves that fade out about a cutoff of 510 eV and end at 561, the one k-point (¼, ¼, ¼) and 0.01 eV of Gaussian smearing. A learned potential proposed each route, and r²SCAN and HSE06 each relaxed its ends and its elastic band, unless a member's note says otherwise. The other hybrids are single points on HSE06's path, and the other functionals on r²SCAN's. Each member has its own lowest route, so the partner atoms can differ, as well as what the series changes. A route has a start and an end. Each is this route's own local minimum, with the reactants or the products side by side, and their lowest form can lie well under it. Against 10 measured activation energies of H₂'s reaction with dangling bonds and of the H's loss, with zero-point terms, HSE06 was 0.35 eV off on average (16% of their size). That missed our marks, but beat predicting no change between like cases. The others' mean misses were: HISS 0.36 eV (17%), r²SCAN 0.39 eV (18%). At the Si and Ge of a channel, its barriers counted from H₂ in the gas were on average 0.33 eV too low (21%), and its energies to free an H atom 0.48 eV too high (18%). Some of the measured barriers count from H₂ dissolved in the oxide, which could move that first error by 0.1 eV (6%) either way. Those are all in Si, SiGe, SiC or SiO₂, and no other material's, passivant's or step's energy was checked. On amorphous SiO₂ on rutile SnO₂(101): In HSE06 the clean stack has filled states on O up to 0.5 eV over the crystal's valence edge, which can take a hole from a defect."}, {"for": ["H₂"], "about": "Plane-wave PAW DFT, with waves that fade out about a cutoff of 510 eV and end at 561, the one k-point (¼, ¼, ¼) and 0.01 eV of Gaussian smearing. A learned potential proposed each route, and r²SCAN and HSE06 each relaxed its ends and its elastic band, unless a member's note says otherwise. The other hybrids are single points on HSE06's path, and the other functionals on r²SCAN's. Each member has its own lowest route, so the partner atoms can differ, as well as what the series changes. A route has a start and an end. Each is this route's own local minimum, with the reactants or the products side by side, and their lowest form can lie well under it. A site alone was relaxed once from the clean stack's structure, with no search for lower forms. Against 10 measured activation energies of H₂'s reaction with dangling bonds and of the H's loss, with zero-point terms, HSE06 was 0.35 eV off on average (16% of their size). That missed our marks, but beat predicting no change between like cases. The others' mean misses were: HISS 0.36 eV (17%), r²SCAN 0.39 eV (18%). At the Si and Ge of a channel, its barriers counted from H₂ in the gas were on average 0.33 eV too low (21%), and its energies to free an H atom 0.48 eV too high (18%). Some of the measured barriers count from H₂ dissolved in the oxide, which could move that first error by 0.1 eV (6%) either way. Those are all in Si, SiGe, SiC or SiO₂, and no other material's, passivant's or step's energy was checked. On amorphous SiO₂ on rutile SnO₂(101): In HSE06 the clean stack has filled states on O up to 0.5 eV over the crystal's valence edge, which can take a hole from a defect."}], "members": [{"member": "H that leaves", "note": "The step is H in the O vacancy → the vacancy + H on a nearby anion, in a cell of charge +1. The two paths differ in whether Sn42–H271 changes, so some of the functionals' spread may come from that.", "HSE06": -0.28, "HISS": -0.11, "r²SCAN": -0.24}, {"member": "H₂", "note": "The step is the O vacancy + H₂ → 2 H on its cations. In HSE06 and r²SCAN the start's H₂ is stretched, so it is bound to the site and not free. The two paths differ in whether Sn33–H272 changes, so some of the functionals' spread may come from that.", "HSE06": -1.36, "HISS": -1.6, "r²SCAN": -1.36, "r²SCAN+rVV10": -1.37, "RPBE": -1.01}], "agreement": {"margin": 0.05, "all methods": {"on_each_member's_sign": {"agree": 2, "disagree": 0}, "on_each_pair's_order": {"agree": 1, "disagree": 0}}, "HISS against HSE06": {"on_each_member's_sign": {"agree": 2, "disagree": 0}, "on_each_pair's_order": {"agree": 1, "disagree": 0}, "mean_difference": -0.035, "mean_absolute_difference_as_percent_of_the_mean_size": 25.0, "mean_absolute_difference_in_changes_between_members_as_percent_of_their_mean_size": 38.0}, "r²SCAN against HSE06": {"on_each_member's_sign": {"agree": 2, "disagree": 0}, "on_each_pair's_order": {"agree": 1, "disagree": 0}, "mean_difference": 0.02, "mean_absolute_difference_as_percent_of_the_mean_size": 2.4, "mean_absolute_difference_in_changes_between_members_as_percent_of_their_mean_size": 3.7}}}]}